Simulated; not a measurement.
{"formula": "LaZnAsN", "space_group": "P6_3mc", "property": "optical response and colour of a metal", "method": {"name": "r²SCAN", "program": "dft", "known_error": "In our tests on 21 metals, its reflectance near 633 nm missed the measured one by 4 percentage points in the median, but by 19 to 28 in copper, TiN and AuAl₂, and in an earlier test by 38 in VN."}, "notes": ["The spectrum is that of independent particles, without local fields or spin–orbit coupling. The free electrons' damping isn't calculated, but taken as 0.1 eV. The transitions between bands are smeared by 0.1 eV, and their lifetimes, which would smooth peaks and dips, are left out.", "A reflectance is a flat surface's at normal incidence, and the colour is that of its mirror reflection in daylight. They and ε are means over polarisations. The film is free-standing and has that mean ε, and the sunlight is AM1.5G. The sphere is far smaller than the wavelength, and a value for a range is a mean over photon energy. The dip is the lowest clear local minimum from 390 to 750 nm, and its place is only rough.", "These are the figures of the magnetic order that is given, and can change much with that order. The plasma energy and colour can be far off if the moments are false. r²SCAN misplaces the f levels of La, so the transitions from or to them are unreliable.", "The lowest plasmon is taken as the first energy at which ε₁ rises through zero with an ε₂ under 2, or under 5 if that zero is sharp. The strongest peak of energy loss can lie far higher. Over 8 eV ε₁ often grazes zero, so the plasmon can be many eV wide, and another zero could have counted. Its energy hasn't been tested against measurement."], "caution": "The crystal's structure or ground state is in some doubt; see the notes after the results.", "structure": {"cell": {"a": 4.02, "c": 11.683}, "sites": [["La", "2b", "1/3", "2/3", 0], ["Zn", "2a", 0, 0, 0.2143], ["As", "2b", "1/3", "2/3", 0.2953], ["N", "2a", 0, 0, 0.049]], "relaxed_in": "r²SCAN", "starting_structure": "a calculated one from the Alexandria database"}, "values": {"unscreened_plasma_energy_of_free_electrons_eV": 2.88, "least_unscreened_plasma_energy_over_polarisations_eV": 2.29, "polarisation_of_plasmon_and_onset": "across c", "lowest_plasmon_eV": 13.85, "interband_onset_eV": null, "reflectance_percent": {"450 nm": 13, "550 nm": 19, "633 nm": 35, "650 nm": 41}, "permittivity_at_633_nm": {"ε1": 0.33, "ε2": 2.9}, "dip_in_reflectance": {"wavelength_nm": 490, "reflectance_percent": 10}, "interband_ε2": {"0.5 eV": 38, "0.75 eV": 15, "1 eV": 9.1, "1.25 eV": 13, "1.5 eV": 11, "2 eV": 2.8, "3 eV": 0.09, "5 eV": 12}, "colour_CIELAB": {"L*": 52, "a*": 18, "b*": 14, "C*": 23}, "sunlight_absorbed_by_an_opaque_piece_percent": 61, "daylight_through_a_10_nm_film_percent": 77, "width_of_hyperbolic_range_eV": 0.22, "absorption_of_a_small_sphere_in_water_um2_per_um3": {"400 to 700 nm": 16, "700 to 1350 nm": 11}, "mean_interband_ε2_from_800_to_2500_nm": 15}, "ground_state": {"method": "r²SCAN", "program": "dft", "energy_above_hull_meV_per_atom": 88, "magnetic_order": "ferromagnetic", "kind_of_order_is_decided_in_this_method": false}, "notes_on_the_results": {"notes": ["The free electrons' plasma energy is 2.88 eV (3.1 across c and 2.3 along c). The plasmon is given for light polarised across c, where the crystal conducts best. That polarisation's ε₁ first rises through zero at 2.15 eV, but with an ε₂ of 3.0 that is too damped to count as a plasmon. With such a loss a zero counts only if its width is under a fifth of its energy, and this one's width is 1.51 eV. The lowest zero that is sharp, or has little loss, is the plasmon at 13.85 eV.", "Up to 8 eV, the mean ε₂ of the transitions between bands has local peaks of 14 at 1.3 eV and 12 at 4.9 eV. For light polarised across c, the ε₂ of the transitions between bands is already over 1 at 0.3 eV, the lowest energy that is looked at, so no onset is given. But it falls under 1 higher up. Counting only energies below 5 eV, it stays there longest from 2.58 eV, and that stretch ends at 3.29 eV. A clear window, in which it stays under 1 just above the plasmon, is looked for only where the plasmon lies under 5 eV.", "At 633 nm, by axis, ε is −1.9 + 2.9i across c and 4.8 + 3.0i along c. Depending on the polarisation, it reflects 44% across c and 19% along c, a contrast of 25 points.", "Between 0.5 and 5 eV, a small sphere of it in water absorbs with its most prominent peak at 1.91 eV, where its cross-section for each volume is 45 μm² per μm³ and ε is −2.9 + 3.1i for the polarisation that absorbs most. The sphere's plasmon needs ε₁ near −3.5 and a small ε₂.", "From 1.67 eV to 1.89 eV the crystal is hyperbolic: ε₁ is negative for one polarisation and positive for another, and in both larger in size than ε₂. The loss matters least at 1.80 eV, where ε is −5.1 + 4.5i across c and 4.2 + 2.6i along c. Its lower end is set by the negative ε₁, and just beyond it ε is −7.6 + 7.6i across c. Its upper end is set by the negative ε₁, and just beyond it ε is −3.1 + 3.2i across c.", "The remaining notes are on the crystal's structure and ground state.", "The magnetic order is undecided, since the lowest states are too close to rank with confidence. DFT often gives a metal weak moments that the real one lacks, so this one's may not be real."]}, "run_times": {"this_property": ["r²SCAN single point with independent-particle optics (8 atoms, 864 k-points, 116 bands, k·p interpolation between the k-points, spin-polarised): 3.8 min on 4 vCPUs (Intel Xeon)."]}}